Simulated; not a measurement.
{"formula": "K2HfSeS2", "space_group": "Cmcm", "property": "band gap", "method": {"name": "HSE06, without phonons or spin–orbit coupling, but for the values that name the coupling", "program": "dft", "known_error": "In our tests on 150 semiconductors to which it gave 1 to 4 eV, HSE06 missed the measured gap by 0.3 eV on average, and was up to about 1 eV too narrow in ionic ones."}, "notes": ["The change that spin–orbit coupling makes to the gap is from HSE06 made self-consistent with it.", "Coordinates of k are in the reciprocal axes of the conventional cell."], "values": {"band_gap_eV": 2.38, "gap_type": "direct", "valence_top_at": "zone-boundary point k = (1, 0, 0)", "conduction_bottom_at": "zone-boundary point k = (1, 0, 0)", "least_direct_gap_eV": 2.38, "band_gap_with_spin_orbit_eV": 2.37, "least_direct_gap_with_spin_orbit_eV": 2.37}, "structure": {"cell": {"a": 11.757, "b": 8.693, "c": 6.75}, "sites": [["K", "8g", 0.1633, 0.1729, 0.25], ["Hf", "4c", 0, 0.5825, 0.25], ["Se", "4c", 0, 0.8645, 0.25], ["S", "8e", 0.3552, 0, 0]], "relaxed_in": "r²SCAN+rVV10", "starting_structure": "a calculated one from the Open Quantum Materials Database"}, "ground_state": {"method": "r²SCAN+rVV10", "program": "dft", "energy_above_hull_meV_per_atom": 1, "band_gap_eV": 1.85, "band_gap_with_spin_orbit_eV": 1.85, "magnetic_order": "none"}, "notes_on_the_results": {"notes": ["The remaining notes are on the crystal's structure and ground state.", "The crystal's relaxation began in space group C2/c with 12 atoms in the primitive cell, and ended within 0.03 Å of the higher symmetry of space group Cmcm."]}, "run_times": {"this_property": ["HSE06 single point with band energies (12 atoms, 36 k-points, bands at 1 k-point): 16 s on 16 vCPUs (AMD EPYC).", "HSE06 single point (12 atoms, 12 k-points): 11 s on 16 vCPUs (AMD EPYC).", "HSE06+SOC single point (12 atoms, 12 k-points): 43 s on 16 vCPUs (AMD EPYC).", "Together these used 19 vCPU-minutes."]}}